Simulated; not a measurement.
{"formula": "SrNiN", "space_group": "Pnma", "property": "electric field gradients and quadrupole couplings", "method": {"name": "r²SCAN", "program": "our DFT code", "known_error": "In our tests on 74 crystals, none a known magnet or with a U, 83 quadrupole couplings lay typically 10% from the measured ones, but small ones can be far off, and in four salts with nearly degenerate d orbitals Fe's Mössbauer splittings were mostly 1.6 to 3 times too large."}, "notes": ["The gradients are for atoms at rest. Vzz is the tensor's principal value of largest size. A coupling is the size of eQVzz/h, for the isotope's tabulated quadrupole moment Q (Stone, IAEA, INDC(NDS)-0833, 2021). A site's number counts its element's sites in the structure's order.", "The remaining notes are on the crystal's structure and ground state.", "r²SCAN can give a metal moments that are too large, or that the real one lacks, and can choose the wrong order."], "caution": "Some of these results are doubtful; see the notes after them.", "structure": {"cell": {"a": 9.071, "b": 13.212, "c": 5.215}, "sites": [["Sr", "4c", 0.0082, 0.25, 0.0059], ["Sr", "8d", 0.1676, 0.5867, 0.5227], ["Ni", "4a", 0, 0, 0], ["Ni", "8d", 0.1602, 0.1606, 0.5356], ["N", "4c", 0.2401, 0.25, 0.3086], ["N", "8d", 0.0801, 0.0776, 0.7647]], "relaxed_in": "r²SCAN", "starting_structure": "a calculated one from the Materials Project"}, "values": {"sites": {"Sr1": {"Vzz_1e21_V_per_m2": 4.05, "asymmetry": 0.89, "isotope": "87Sr", "quadrupole_coupling_size_MHz": 29.9, "highest_NQR_line_MHz": 4.64}, "Sr2": {"Vzz_1e21_V_per_m2": -6.01, "asymmetry": 0.55, "isotope": "87Sr", "quadrupole_coupling_size_MHz": 44.3, "highest_NQR_line_MHz": 7.2}, "Ni1": {"Vzz_1e21_V_per_m2": -2.75, "asymmetry": 0.3, "isotope": "61Ni", "quadrupole_coupling_size_MHz": 10.8, "highest_NQR_line_MHz": 5.46}, "Ni2": {"Vzz_1e21_V_per_m2": -4.15, "asymmetry": 0.4, "isotope": "61Ni", "quadrupole_coupling_size_MHz": 16.3, "highest_NQR_line_MHz": 8.34}, "N1": {"Vzz_1e21_V_per_m2": 1.85, "asymmetry": 0.72, "isotope": "14N", "quadrupole_coupling_size_MHz": 0.915, "highest_NQR_line_MHz": 0.852}, "N2": {"Vzz_1e21_V_per_m2": -2.3, "asymmetry": 0.23, "Vzz_axis": "towards a neighbouring Ni", "isotope": "14N", "quadrupole_coupling_size_MHz": 1.14, "highest_NQR_line_MHz": 0.916}}}, "ground_state": {"method": "r²SCAN", "program": "our DFT code", "energy_above_hull_meV_per_atom": 0, "magnetic_order": "ferrimagnetic", "kind_of_order_is_decided_in_this_method": false}, "notes_on_the_results": {"notes": ["By Löwdin's projections, N1's p orbital along the axis of Vzz holds 1.38 electrons, and the two across it 1.45 each on average; N2's p orbital along the axis of Vzz holds 1.48 electrons, and the two across it 1.41 each on average. These counts move charge from anions to cations, so they compare only between sites with like neighbours, and to about 0.03 electron. In our tests an imbalance of under 0.2 electron followed the gradient poorly.", "The gradient at Ni1 and Ni2 is less sure than the known error says. In our repeats of gradients over 0.3 × 10²¹ V/m² that passed our other checks, our DFT code's and VASP's sizes differed by over a quarter at 17 of 48 sites of Ni and 12 of 44 of Ir, against 4% of all others.", "At Sr1, Sr2, Ni1 and Ni2, a coarser mesh of k-points may change the gradient by up to a quarter, or by 0.04 × 10²¹ V/m² where it is small.", "The gradients are those of the magnetic state, whose order, uneven filling of the orbitals or slight distortion can give a site a gradient or an asymmetry that the structure's symmetry forbids. Where it makes a site's atoms differ, the largest is given. Vzz runs from +0.65 to +1.85 at N1, from −2.30 to −2.17 at N2 and from −3.67 to +4.05 at Sr1. An NQR line leaves out the hyperfine field of that order, which would split it.", "Where the asymmetry is near 1, Vzz's sign and axis say little.", "The remaining notes are on the crystal's structure and ground state.", "The magnetic order is undecided, since the lowest states are too close to rank with confidence.", "In its magnetic order, a distortion shifts atoms by up to 0.02 Å, which is averaged out in the structure that is given.", "The ground state's bands, in r²SCAN, touch or overlap only slightly, and that functional can close a real gap."]}, "run_times": {"this_property": ["Our DFT code, r²SCAN single point with electric field gradients, 2 runs (36 atoms, spin-polarised): 3.1 min (96 k-points) and 5.0 min (168 k-points) on 16 vCPUs (AMD EPYC).", "Our DFT code, r²SCAN single point (36 atoms, 144 k-points, spin-polarised): 7.4 min on 16 vCPUs (AMD EPYC).", "Together these used 4.1 vCPU-hours."]}}